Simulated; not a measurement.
{"formula": "CaGeO3", "space_group": "Pnma", "property": "point defect", "of": {"defect": "Al on Ge's site"}, "method": {"name": "HSE06 supercell at one k-point, with the atoms held where r²SCAN left them after a search in PBEsol, and corrected for its size", "program": "VASP 6.6.1, with our DFT code for the band gap and the permittivities, and pydefect 0.10.1 for the correction", "known_error": "Only two deep acceptors' levels were checked, which were 0.06 and 0.13 eV deeper than measured; it binds localised holes less deeply than our study in r²SCAN, by up to 2 eV in the widest gaps."}, "notes": ["Charges from +3 to −1 were calculated, in a supercell of 80 atoms whose images lie 10.5 Å apart. There, at one mean-value k-point, away from Γ, VASP relaxed 17 defect structures with PBEsol, and then, with r²SCAN, the best at each charge that the defect held. A relaxation stops, often at its first step in the second functional, once it is predicted to gain under 4 meV more in the first or 8 meV in the second, and that gain is counted. One that runs out of steps may have up to 50 meV left. The size correction (after Kumagai and Oba) uses a static permittivity of 17.1 to 19.0 by axis.", "This Al has no valence electron left to give once the defect's charge is −1, so at +1 the further holes are on the host's atoms. Only the nearest neighbours are listed, so longer bonds may be left out.", "The remaining notes are on the crystal's structure and ground state.", "A real form can lie above another if it is made at high pressure or temperature. DFT can also misrank two forms, as r²SCAN puts rutile above anatase, and hcp Co above bcc.", "The gap in r²SCAN is typically 20 to 30% too narrow, by our tests."], "caution": "Some of these results are doubtful; see the notes after them.", "values": {"host_band_gap_eV": 3.88, "stable_charges": null, "transition_levels": [{"charges": "+1/-1", "above_valence_band_eV": null, "below_conduction_band_eV": null}]}, "structure": {"cell": {"a": 5.285, "b": 7.449, "c": 5.261}, "sites": [["Ca", "4c", 0.035, 0.25, 0.493], ["Ge", "4a", 0, 0, 0], ["O", "4c", 0.4882, 0.25, 0.5676], ["O", "8d", 0.2145, 0.5351, 0.7136]], "relaxed_in": "r²SCAN", "starting_structure": "a calculated one from the Materials Project"}, "ground_state": {"method": "r²SCAN", "program": "our DFT code", "energy_above_hull_meV_per_atom": 65, "magnetic_order": "none"}, "notes_on_the_results": {"notes": ["VASP then ran HSE06 on three of the defect's structures and on the perfect cell, with the atoms held. Those are the states that were stable in r²SCAN or might become so, and the hybrid hasn't tested any other charge. The valence-band top is the perfect cell's highest level, moved by r²SCAN's step from its k-point to the true top, and the gap of 3.9 eV is HSE06's by our DFT code.", "As the Fermi level rises through the gap, the defect's charge seems to go from +1 to −1. (+1/−1) isn't settled: at a charge of 0, the study in r²SCAN, with self-interaction taken out, traps its hole, and the hybrid binds it less than that study does, and by under 0.6 eV if at all, on a structure from that study. Whatever that state's energy, the charges +1 and −1 cross 0.58 eV above the valence-band top and 3.30 eV below the conduction-band bottom, so the acceptor level is at least that deep. The charge of +1 may not be stable at all, since the state at a charge of 0 may lie lower.", "Counting from the valence-band top, the study from r²SCAN's energies, in the same gap, has (+1/0) unsettled at 0.12 eV; (0/−1) at 0.87 eV. That study's energy at a charge of 0 isn't plain r²SCAN's, whose self-interaction tends to spread a carrier. The trapped hole's energy is taken from its orbital, as calculated in the same structure without that carrier.", "At a charge of −1, it has 6 O at 1.91 Å, where Ge had 6 O at 1.90 Å. At a charge of +1, it has 6 O at 1.77 to 1.99 Å, where Ge had 6 O at 1.90 Å, and lies 0.3 Å off the site, and one O atom has moved 1.0 Å off its site, and two O have formed a bond of 1.53 Å.", "At a charge of +1, HSE06 leaves a force of 1.0 eV/Å, net of any in the perfect cell, on an atom, so that state might gain up to some tenths of an eV by relaxing. With self-interaction taken out, the study in r²SCAN traps a hole 0.87 eV from the valence-band top, at a charge of 0. Methods can differ by half an eV or more on such a carrier, even on one structure.", "These further numbers aren't settled. A state at a charge of 0 isn't counted, since a carrier is bound less than in r²SCAN with its self-interaction taken out. If it is counted, then by HSE06's own states, at +1, 0 and −1, the metastable (0/−1) lies 0.44 eV above the valence-band top.", "HSE06 often makes so wide a gap too narrow, by a few tenths of an eV or, in the widest, by over 2 eV, so levels may lie further from one edge or both than is given, and one just inside the true gap may be missed.", "The remaining notes are on the crystal's structure and ground state.", "The crystal lies 65 meV per atom above another structure of this formula, one from the Materials Project in space group I4_1/a."]}, "run_times": {"this_property": ["Our DFT code, r²SCAN single point (20 atoms, 54 k-points): 9 s on 4 vCPUs (AMD EPYC).", "Our DFT code, HSE06 single point (20 atoms, 54 k-points): 46 s on 16 vCPUs (AMD EPYC).", "Our DFT code, r²SCAN single point with band energies (20 atoms, 96 k-points, bands at 4 k-points): 15 s on 4 vCPUs (AMD EPYC).", "Our DFT code, r²SCAN DFPT Γ-point phonons, permittivity and Born charges with their ground state (20 atoms, 72 k-points, further k-points of its own for the field's response): 61 s on 16 vCPUs (AMD EPYC).", "pydefect, finite-size charge corrections, 24 runs: 2 to 3 s each on 4 vCPUs, summing to 55 s.", "Its runs, timed or not, include those on the perfect crystal, and the semilocal search for the defect's structures."]}}